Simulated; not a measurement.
{"title": "Sb dissolved in TiC", "series": ["Guests in TiC, between the sites", "Guests in TiC, on the C site", "Guests in TiC, on the Ti site", "Sb in conducting carbides, between the sites", "Sb in conducting carbides, on a metal's site", "Sb in conducting carbides, on a non-metal's site"], "method": "Plane-wave PAW DFT in our DFT code, in a neutral periodic cell of the ideal crystal, of fixed size, at 0 K, with no zero-point energy or spin–orbit coupling. The learned potentials PET-MAD-S 1.6 and PET-OMat-S 1.0 proposed starting structures, and give none of the values. r²SCAN relaxed them with quicker settings: a 2×2×2 k-mesh, a smearing of 0.2 eV, coarser grids, larger cores for a host's late metals, and plane waves that fade out around 390 eV. r²SCAN's energies are single points at those structures, on a 6×6×6 mesh (interpolated from a coarser one) with that cutoff at 390 eV and a search for lower electronic and magnetic states, and are extrapolated from a smearing of 0.1 eV to none. PBEsol, RPBE and optB86b-vdW gave single points on the coarse mesh, with spin only where r²SCAN has moments and with those structures stretched to each one's own lattice, and take r²SCAN's correction for the mesh.", "definitions": "A solution energy is that of putting one guest atom in the crystal, and is positive where that costs energy. The guest comes from rhombohedral Sb. A removed host atom goes to a reservoir at either of two limits. Each is where the host meets that pure element (hexagonal close-packed Ti; diamond) or, if that comes first, where the other element's vacancies cost nothing. Each method has its own limits, which are named as in r²SCAN. These are outer bounds, which ignore antisites, the host's other compounds and any that the guest would form. A relaxation volume is by how much the defect would swell a free crystal, from the cell's pressure. The strain energy is roughly what that swelling would take off the solution energy, and hasn't been taken off. A route's highest saddle includes the making of any vacancy, and so is its activation energy in equilibrium, along its easiest direction. Routes and sites that aren't listed aren't compared, and may be lower.", "known_errors": "These solution energies haven't been checked against measurements. Interstitials' barriers in compounds haven't been checked against measurements. In compounds, activation energies were on average 51% off the measured ones, and 9 of 10 were too high. That misses our mark for the values. In tests, a final mesh 1.6 times as dense moved 9 solution energies by 0.03 eV on average (0.9% of their size, and 0.06 eV at most). Cells of twice the size moved 15 solution energies by 0.05 eV on average (1.4% of their size, and 0.19 eV at most). VASP in our DFT code's place moved 9 solution energies by 0.01 eV on average (0.3% of their size, and 0.03 eV at most).", "doubts": ["Some of these results are doubtful; see the notes after them."], "host": {"name": "TiC", "structure": "rock salt", "space_group": "Fm-3m (225)", "r²SCAN lattice constants, Å": [4.328, 4.328, 4.328], "r²SCAN bulk modulus, GPa": 263, "supercell": "128 sites, at least 12.24 Å from their images", "formation energy, eV per atom": {"r²SCAN": -1.04, "PBEsol": -0.93, "RPBE": -0.88, "optB86b-vdW": -0.97}, "r²SCAN mean Bader charges, e": {"Ti": 1.79, "C": -1.79}, "r²SCAN chemical potentials, in eV from the pure elements'": {"Ti-rich (where C vacancies cost nothing)": {"Ti": -1.29, "C": -0.8}, "C-rich": {"Ti": -2.09, "C": 0.0}}}, "sites": {"on the Ti site": {"solution energy, eV": {"against pure Ti": {"r²SCAN": 7.05, "PBEsol": 6.95, "RPBE": 6.84, "optB86b-vdW": 7.1}, "Ti-rich (where C vacancies cost nothing)": {"r²SCAN": 5.77, "PBEsol": 5.76, "RPBE": 5.58, "optB86b-vdW": 6.03}, "C-rich": {"r²SCAN": 4.96, "PBEsol": 5.09, "RPBE": 5.08, "optB86b-vdW": 5.16}}, "agreement": "r²SCAN, PBEsol, RPBE and optB86b-vdW put its value against pure Ti from 6.84 to 7.10 eV, a spread of 4% of r²SCAN's value.", "in r²SCAN": {"guest's nearest atoms' distances, Å": {"C": [2.21, 2.21, 2.21, 2.21, 2.21, 2.21]}, "guest's Bader charge, e": 2.02, "guest's Bader volume, Å³": 11.2, "guest's moment, μB": 0.0, "relaxation volume, Å³": 5.7, "those distances in the perfect crystal, Å": {"C": [2.16, 2.16, 2.16, 2.16, 2.16, 2.16]}, "guest's distance from the site, Å": 0.0, "largest move of a host atom, Å": 0.04, "strain energy of the fixed cell, eV": 0.02, "atoms around the guest (x y z from it, Å)": "C -2.21 0.00 0.00; C 0.00 0.00 2.21; C 0.00 -2.21 0.00; C 0.00 0.00 -2.21; C 0.00 2.21 0.00; C 2.21 0.00 0.00; Ti -2.19 0.00 2.19; Ti -2.19 -2.19 0.00; Ti -2.19 0.00 -2.19; Ti 0.00 -2.19 2.19; Ti 0.00 2.19 -2.19; Ti -2.19 2.19 0.00; Ti 0.00 -2.19 -2.19; Ti 2.19 0.00 -2.19; Ti 2.19 -2.19 0.00; Ti 2.19 2.19 0.00; Ti 2.19 0.00 2.19; Ti 0.00 2.19 2.19"}}, "on the C site": {"solution energy, eV": {"against pure C": {"r²SCAN": 6.7, "PBEsol": 6.29, "RPBE": 6.32, "optB86b-vdW": 6.41}, "Ti-rich (where C vacancies cost nothing)": {"r²SCAN": 5.9, "PBEsol": 5.62, "RPBE": 5.82, "optB86b-vdW": 5.54}, "C-rich": {"r²SCAN": 6.7, "PBEsol": 6.29, "RPBE": 6.32, "optB86b-vdW": 6.41}}, "agreement": "r²SCAN, PBEsol, RPBE and optB86b-vdW put its value against pure C from 6.29 to 6.70 eV, a spread of 6% of r²SCAN's value.", "in r²SCAN": {"guest's nearest atoms' distances, Å": {"Ti": [2.43, 2.43, 2.43, 2.43, 2.43, 2.43], "C": [3.09, 3.09, 3.09, 3.09, 3.09, 3.09, 3.09, 3.09, 3.09, 3.09, 3.09, 3.09]}, "guest's Bader charge, e": -0.56, "guest's Bader volume, Å³": 19.1, "guest's moment, μB": 0.0, "relaxation volume, Å³": 20.2, "those distances in the perfect crystal, Å": {"Ti": [2.16, 2.16, 2.16, 2.16, 2.16, 2.16]}, "guest's distance from the site, Å": 0.0, "largest move of a host atom, Å": 0.27, "strain energy of the fixed cell, eV": 0.26, "atoms around the guest (x y z from it, Å)": "Ti 0.00 -2.43 0.00; Ti 0.00 0.00 -2.43; Ti -2.43 0.00 0.00; Ti 2.43 0.00 0.00; Ti 0.00 2.43 0.00; Ti 0.00 0.00 2.43; C 0.00 2.19 -2.19; C 2.19 0.00 -2.19; C 2.19 -2.19 0.00; C -2.19 2.19 0.00; C -2.19 0.00 2.19; C 0.00 -2.19 2.19; C -2.19 0.00 -2.19; C -2.19 -2.19 0.00; C 0.00 -2.19 -2.19; C 2.19 2.19 0.00; C 0.00 2.19 2.19; C 2.19 0.00 2.19"}}, "added, as an interstitial": {"solution energy, eV": {"r²SCAN": 9.6, "PBEsol": 9.05, "RPBE": 9.01, "optB86b-vdW": 9.27}, "agreement": "r²SCAN, PBEsol, RPBE and optB86b-vdW put it from 9.01 to 9.60 eV, a spread of 6% of r²SCAN's value.", "in r²SCAN": {"form": "The guest is on a site of C, 0.08 Å from its centre. An atom of C (2.1 Å from the guest) lies off the sites, 1.48 Å from an atom of C.", "guest's nearest atoms' distances, Å": {"C": [2.14], "Ti": [2.42, 2.42, 2.44, 2.49, 2.49, 2.54]}, "guest's Bader charge, e": -0.2, "guest's Bader volume, Å³": 17.7, "guest's moment, μB": 0.0, "relaxation volume, Å³": 27.5, "atoms around the guest (x y z from it, Å)": "C 1.56 1.03 1.03; Ti 0.00 -2.42 0.04; Ti 0.00 0.04 -2.42; Ti -2.44 0.06 0.06; Ti -0.08 0.11 2.49; Ti -0.08 2.49 0.11; Ti 2.52 -0.19 -0.19; C 2.14 0.18 2.09; C 2.14 2.09 0.18; C -0.01 -2.15 -2.15; C -2.18 -2.13 0.05; C -2.18 0.05 -2.13; C 0.00 2.23 -2.12; C 0.00 -2.12 2.23; C 2.19 0.02 -2.20; C 2.19 -2.20 0.02; C -2.19 2.24 0.06; C -2.19 0.06 2.24; C -0.07 2.32 2.32", "strain energy of the fixed cell, eV": 0.48}}}, "compared": {"Ti-rich (where C vacancies cost nothing)": {"lowest of these sites": {"r²SCAN": "Ti site", "PBEsol": "C site", "RPBE": "Ti site", "optB86b-vdW": "C site"}, "each route's highest saddle over the guest on its lowest site, or in a pair with a vacancy where that lies lower, eV": {"as an interstitial": {"r²SCAN": 8.66, "PBEsol": 8.83, "RPBE": 8.28, "optB86b-vdW": 8.89}, "by Ti vacancies": {"r²SCAN": 8.83, "PBEsol": 8.5, "RPBE": 7.36, "optB86b-vdW": 9.28}, "by C vacancies": {"r²SCAN": 3.03, "PBEsol": 2.9, "RPBE": 2.74, "optB86b-vdW": 2.98}}, "such a pair's depth under the lowest site, with its vacancy paid for and with no clusters, eV": {"on C sites": {"r²SCAN": 0.05, "PBEsol": 0.17, "RPBE": -0.07, "optB86b-vdW": 0.18}}, "lowest of these routes": {"r²SCAN": "by C vacancies", "PBEsol": "by C vacancies", "RPBE": "by C vacancies", "optB86b-vdW": "by C vacancies"}}, "C-rich": {"lowest of these sites": {"r²SCAN": "Ti site", "PBEsol": "Ti site", "RPBE": "Ti site", "optB86b-vdW": "Ti site"}, "each route's highest saddle over the guest on its lowest site, eV": {"as an interstitial": {"r²SCAN": 9.41, "PBEsol": 9.18, "RPBE": 8.78, "optB86b-vdW": 9.09}, "by Ti vacancies": {"r²SCAN": 7.98, "PBEsol": 7.51, "RPBE": 6.86, "optB86b-vdW": 7.76}, "by C vacancies": {"r²SCAN": 5.38, "PBEsol": 4.6, "RPBE": 4.24, "optB86b-vdW": 4.91}}, "lowest of these routes": {"r²SCAN": "by C vacancies", "PBEsol": "by C vacancies", "RPBE": "by C vacancies", "optB86b-vdW": "by C vacancies"}}}, "notes_on_the_results": {"doubts": ["The route by Ti vacancies has doubts, which its own record lists."]}, "run_times": ["r²SCAN relaxation of the perfect supercell, in our DFT code (128 atoms): 61 s on 16 vCPUs (AMD EPYC).", "r²SCAN single points at the full cutoff, on the fine mesh with a search for lower electronic states, and on the coarse mesh, in our DFT code (128 atoms): 355 s on 32 vCPUs (AMD EPYC).", "single points in PBEsol, RPBE, optB86b-vdW, in our DFT code (128 atoms): 114 s on 8 vCPUs (AMD EPYC).", "relaxations of a reference crystal or molecule in each functional, in our DFT code, 8 runs (2 to 8 atoms): 4 to 56 s each on 8 vCPUs (AMD EPYC).", "a search for single sites' forms with the learned potential PET-OMat-S 1.0, which only proposes structures, 2 runs (128 atoms): 88 to 92 s each on 4 vCPUs (AMD EPYC).", "r²SCAN relaxations of one site, in our DFT code, 2 runs (128 atoms): 77 to 108 s each on 8 vCPUs (AMD EPYC 9755).", "r²SCAN single points at the full cutoff, on the fine mesh with a search for lower electronic states, and on the coarse mesh, in our DFT code, 6 runs (128 to 129 atoms): 27 to 45 s each on one H100.", "single points in PBEsol, RPBE, optB86b-vdW, in our DFT code, 3 runs (128 to 129 atoms): 10 to 23 s each on one H100.", "a search for forms and paths with the learned potential PET-OMat-S 1.0, which only proposes structures (129 atoms): 2,385 s on 8 vCPUs (AMD EPYC).", "a stretch of the search for the lowest path, which is many r²SCAN relaxations and elastic bands, in our DFT code, 2 runs (129 atoms): 353 to 405 s each on one H100.", "a search for forms and paths with the learned potential PET-MAD-S 1.6, which only proposes structures (129 atoms): 2,916 s on 8 vCPUs (Intel Xeon)."]}